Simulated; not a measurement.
{"formula": "Sr2Ni(PO4)2", "space_group": "P2_1/c", "property": "refractive index and optical absorption", "method": {"name": "r²SCAN+U by independent particles, moved to HSE06's gap, without excitons, local fields, phonons or spin–orbit coupling", "program": "dft", "known_error": "We have no test on magnets, and in our tests on 54 other crystals with direct gaps over 1.2 eV, it missed the refractive index measured below the gap by 3% on average."}, "notes": ["In a magnet one shift for all transitions is crude, and those within an ion's own shell, which colour many such crystals, are missing.", "The onsets share the error of HSE06's gap. In our tests on 44 magnetic insulators of 3d metals, HSE06 missed the measured gap, mostly an edge of absorption, by 0.7 eV on average, and was usually too wide.", "Coordinates of k are in the reciprocal axes of the conventional cell.", "The remaining notes are on the crystal's structure and ground state.", "In our tests on oxides of divalent Mn or Ni, the gap in r²SCAN with a U was mostly too narrow, by up to 1.8 eV.", "r²SCAN+U can choose the wrong magnetic order, or give one to a crystal that really has none."], "caution": "Some of these results are doubtful; see the notes after them.", "structure": {"cell": {"a": 11.69, "b": 9.978, "c": 9.029, "beta": 97.47}, "sites": [["Sr", "4e", 0.153, 0.1495, 0.6662], ["Sr", "4e", 0.189, 0.727, 0.3382], ["Sr", "4e", 0.494, 0.6155, 0.6957], ["Ni", "2a", 0, 0, 0], ["Ni", "4e", 0.3244, 0.1094, 0.3739], ["P", "4e", 0.043, 0.0678, 0.2889], ["P", "4e", 0.2873, 0.0739, 0.9911], ["P", "4e", 0.374, 0.6011, 0.0625], ["O", "4e", 0.0215, 0.1558, 0.1428], ["O", "4e", 0.0562, 0.5767, 0.7298], ["O", "4e", 0.0633, 0.5824, 0.1308], ["O", "4e", 0.1515, 0.1172, 0.3873], ["O", "4e", 0.1651, 0.0203, 0.9343], ["O", "4e", 0.2948, 0.7073, 0.1155], ["O", "4e", 0.296, 0.1296, 0.1494], ["O", "4e", 0.3152, 0.1882, 0.8846], ["O", "4e", 0.3441, 0.045, 0.6025], ["O", "4e", 0.3572, 0.6019, 0.8883], ["O", "4e", 0.3737, 0.5384, 0.4701], ["O", "4e", 0.4985, 0.6321, 0.1322]], "relaxed_in": "r²SCAN+U (U = 2.4 eV on Ni)", "starting_structure": "a measured one from the Crystallography Open Database"}, "values": {"refractive_index_at_long_wavelengths": 1.65, "electronic_permittivity": 2.73, "refractive_index_at_589_nm": 1.67, "refractive_index_at_589_nm_by_polarisation": {"along b": 1.66, "at 40° from a": 1.66, "at 47° from c": 1.67}, "birefringence_at_long_wavelengths": 0.012, "birefringence_at_589_nm": 0.013, "abbe_number": 69, "onset_of_direct_absorption_at_1_per_μm_eV": 5.92, "onset_above_band_gap_eV": 0.6, "onset_of_direct_absorption_at_10_per_μm_eV": 6.39, "direct_absorption_at_589_nm_per_μm": 0, "efficiency_of_an_ideal_solar_cell_0.5_μm_thick_by_direct_absorption_percent": 0.0}, "ground_state": {"method": "r²SCAN+U", "program": "dft", "energy_above_hull_meV_per_atom": 0, "magnetic_order": "ferrimagnetic", "kind_of_order_is_decided_in_this_method": false}, "notes_on_the_results": {"notes": ["Every transition is moved up by 1.31 eV, which makes the least direct gap 5.55 eV, as in HSE06. The band gap in HSE06 is 5.32 eV, and without a phonon or the flip of a spin nothing is absorbed between the two.", "The transition across r²SCAN+U's least direct gap, at a point near k = (0, 0, 0.44), is weak: its Kane energy 2|p|²/m is 0.01 eV, as a mean over polarisations. Several states lie at each end, and the Kane energy is summed over those at one end. The first transition at that point whose mean Kane energy is 1 eV or more lies 1.39 eV higher.", "Direct absorption that is under 1 per μm, but can still matter in a thick piece, begins at the least direct gap of 5.55 eV.", "Some polarisation reaches 1 per μm at 5.59 eV, but from 5.64 to 5.81 eV none does, and only at 5.95 eV do they all. The first polarisation lies at 11° from a and the last along b, 90° apart. In between, the strongest absorption falls back to 0.63 per μm, at 5.68 eV.", "Up to 13 eV, the mean ε₂, smoothed, has peaks of 0.55 at 6.5 eV, 0.54 at 6.9 eV and 3.0 at 11.4 eV.", "A weaker band lies below the main absorption, and the onset at 1 per μm may be either's.", "The remaining notes are on the crystal's structure and ground state.", "The magnetic order is undecided, since the lowest states are too close to rank with confidence.", "The gap depends on the order: in r²SCAN+U and on the same k-points, another state, with opposed spins and no net moment, has a gap that is 0.06 eV wider."]}, "run_times": {"this_property": ["HSE06 single point with band energies (78 atoms, 4 k-points, bands at 5 k-points, spin-polarised): 2.9 min on 32 vCPUs (AMD EPYC).", "r²SCAN+U single point with independent-particle optics (78 atoms, 40 k-points, 315 empty bands, spin-polarised): 57 min on 32 vCPUs (AMD EPYC).", "r²SCAN+U single point with independent-particle optics (78 atoms, 40 k-points, 1 k-point for the optics, 221 empty bands, spin-polarised): 10 min on 16 vCPUs (AMD EPYC).", "Together these used 35 vCPU-hours."]}}